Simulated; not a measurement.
{"formula": "NiCoFeO4", "space_group": "Imma", "property": "magnetic ground state among collinear orders", "method": {"name": "r²SCAN+U (U = 2.4 eV on Ni, 2.3 eV on Co and 2.5 eV on Fe)", "program": "dft", "known_error": "On oxides and halides with a U in our tests, it told rightly whether a magnet has a net moment or is an antiferromagnet in 158 of 184, missed measured ordered moments by 0.3 μB on average, and gave an order to 10 of 11 that really have none. Its competing phases and elements may have used one too. Put on one zero, their energies agreed within 0.13 meV per atom in nine of ten, but about one magnetic run in fifty ended in another state."}, "notes": ["The moments are spins alone, and a site's is that within a sphere whose radius is about 0.4 of its atom's shortest bond.", "A label such as O1 counts that element's sites, in the structure's order.", "In our tests on oxides, the gap in r²SCAN with a U missed measured ones by 0.5 eV on average, and was about as often too wide as too narrow."], "caution": "Some of these results are doubtful; see the notes after them.", "values": {"magnetic_order": "ferrimagnetic", "kind_of_order_is_decided_in_this_method": true, "net_moment_μB_per_formula_unit": 3.0, "magnetisation_T": 0.51, "site_moments_μB": {"Ni": -1.61, "Co": 0.12, "Fe": 3.71, "O1": 0.06, "O2": 0.08}, "list_of_orders": [{"order": "the ground state's order (spins opposed in none of the Ni–Ni pairs at 2.90 Å, all of the Fe–Ni pairs at 3.38 Å, all at 3.49 Å and none of the Fe–Fe pairs at 3.63 Å)", "energy_meV_per_magnetic_atom": -130}, {"order": "spins opposed in none of the Ni–Ni pairs at 2.90 Å, all of the Fe–Ni pairs at 3.38 Å, none at 3.49 Å and all of the Fe–Fe pairs at 3.63 Å", "energy_meV_per_magnetic_atom": -104}, {"order": "spins opposed in half of the Ni–Ni pairs at 2.90 Å, 3/4 of the Fe–Ni pairs at 3.38 Å, 3/4 at 3.49 Å and none of the Fe–Fe pairs at 3.63 Å", "energy_meV_per_magnetic_atom": -103}, {"order": "spins opposed in all of the Ni–Ni pairs at 2.90 Å, half of the Fe–Ni pairs at 3.38 Å, half at 3.49 Å and none of the Fe–Fe pairs at 3.63 Å", "energy_meV_per_magnetic_atom": -84}, {"order": "parallel spins", "energy_meV_per_magnetic_atom": 0}]}, "structure": {"cell": {"a": 5.782, "b": 5.772, "c": 8.254}, "sites": [["Ni", "4a", 0, 0, 0], ["Co", "4c", 0.25, 0.25, 0.25], ["Fe", "4e", 0, 0.25, 0.6164], ["O", "8h", 0, 0.0245, 0.248], ["O", "8i", 0.2411, 0.25, 0.018]], "relaxed_in": "r²SCAN+U (U = 2.4 eV on Ni, 2.3 eV on Co and 2.5 eV on Fe)", "starting_structure": "a guess, made by putting other elements into another crystal's structure, and relaxing or resizing it with learned potentials"}, "ground_state": {"method": "r²SCAN+U", "program": "dft", "energy_above_hull_meV_per_atom": 12}, "notes_on_the_results": {"notes": ["By their coarse meshes of k-points, the list's energies can be several meV off.", "Spins are parallel out to 2.89 Å, and opposed in all of the Fe–Ni pairs at 3.37 Å and in none of the Fe–Fe pairs at 3.47 Å.", "This is the lowest state found from 19 collinear starts. The list's distances and energies, per Ni or Fe atom, are from rougher runs with fewer k-points, on the structure relaxed from parallel spins. With the two compared states relaxed and with the full k-points, this state lies 135 meV per Ni or Fe atom below parallel spins. The list leaves out further states, from −97 up.", "A run that starts from free atoms' orbitals, with high parallel spins, ends instead in another insulating state. That lies 124 meV per atom above the lowest state that a search of the orbitals finds, with both on a starting guess that a learned potential had relaxed and DFT hadn't."]}}